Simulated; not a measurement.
{"formula": "Mg2HgTe3", "space_group": "Cc", "property": "Seebeck coefficient against doping and temperature", "of": {"carriers": "holes"}, "method": {"name": "Boltzmann equation at a constant relaxation time, on r²SCAN's bands with spin–orbit coupling and without rVV10", "program": "The DFT code and BoltzTraP2 26.3.1", "known_error": "In our only tests with gaps over 1 eV in r²SCAN, on three oxides and TiCoSb, whose gaps reach 2.2 eV, it fell short of all 14 measured coefficients, typically by a third."}, "notes": ["BoltzTraP2 interpolated the bands from 286 k-points that symmetry leaves distinct, and misses further points near the edges by about 1 meV.", "Each mass is that of one parabolic band with as many holes and the same conductivity or Seebeck coefficient.", "The values without an axis are for grains of all orientations side by side. In so low a symmetry the axes are the conductivity's principal ones, which are found anew at each doping and temperature.", "While one sign of carrier conducts, the coefficient depends on how the relaxation time changes with energy, and not on its length. The second set of values has scattering in proportion to the density of states, which in doped crystals missed measurements by more, nearly always falling short, and sometimes had the wrong sign.", "The highest power factor is sought among the dopings of 10¹⁷ to 10²¹ per cm³ that give the coefficient the carriers' own sign, and leave the Fermi level within 0.5 eV of the gap.", "Doping only moves the Fermi level in the static crystal's bands, which is crude at 10²¹ per cm³. Phonon drag and polarons are left out, and whether the crystal can be so doped or so heated isn't calculated.", "The remaining notes are on the crystal's structure and ground state.", "The gap in r²SCAN+rVV10 is typically 20 to 30% too narrow, by our tests.", "With spin–orbit coupling a gap in r²SCAN+rVV10 is usually too narrow, so it needn't be nearer the real one than the gap without."], "caution": "Some of these results are doubtful; see the notes after them.", "values": {"net_doping_per_cm3": [1e+18, 1e+19, 1e+20, 1e+21], "seebeck_coefficient_microvolt_per_K": {"300 K": [514, 319, 143, 42], "600 K": [612, 415, 225, 77], "900 K": [667, 469, 275, 105]}, "seebeck_coefficient_with_scattering_by_density_of_states_microvolt_per_K": {"300 K": [442, 252, 96, 11], "600 K": [546, 349, 164, 29], "900 K": [600, 403, 211, 51]}, "seebeck_coefficient_by_axis_microvolt_per_K": {"best conducting": {"300 K": [505, 311, 140, 45], "600 K": [610, 413, 225, 82], "900 K": [669, 471, 277, 110]}, "second": {"300 K": [517, 321, 144, 45], "600 K": [615, 417, 227, 80], "900 K": [671, 473, 278, 105]}, "third": {"300 K": [523, 327, 145, 34], "600 K": [611, 414, 222, 66], "900 K": [662, 464, 269, 97]}}, "conductivity_over_relaxation_time_1e18_per_ohm_m_s": {"300 K": [0.037, 0.37, 3.5, 29], "600 K": [0.034, 0.34, 3.3, 27], "900 K": [0.03, 0.3, 3.0, 24]}, "conductivity_over_relaxation_time_by_axis_1e18_per_ohm_m_s": {"best conducting": {"300 K": [0.043, 0.43, 4.0, 33], "600 K": [0.038, 0.38, 3.7, 31], "900 K": [0.034, 0.34, 3.3, 28]}, "second": {"300 K": [0.035, 0.35, 3.5, 28], "600 K": [0.033, 0.33, 3.2, 27], "900 K": [0.03, 0.3, 3.0, 25]}, "third": {"300 K": [0.032, 0.32, 3.2, 24], "600 K": [0.03, 0.3, 2.9, 22], "900 K": [0.027, 0.26, 2.6, 20]}}, "undoped_seebeck_coefficient_microvolt_per_K": {"900 K": -469}, "undoped_seebeck_coefficient_with_scattering_by_density_of_states_microvolt_per_K": {"900 K": -825}, "undoped_seebeck_coefficient_by_axis_microvolt_per_K": {"best conducting": {"900 K": -513}, "second": {"900 K": -406}, "third": {"900 K": -478}}, "undoped_conductivity_over_relaxation_time_1e18_per_ohm_m_s": {"900 K": 0.00041}, "undoped_conductivity_over_relaxation_time_by_axis_1e18_per_ohm_m_s": {"best conducting": {"900 K": 0.00048}, "second": {"900 K": 0.00038}, "third": {"900 K": 0.00037}}, "undoped_carriers_of_each_sign_per_cm3": {"900 K": 3100000000000000.0}, "fermi_level_below_the_valence_band_top_eV": {"300 K": [-0.08, -0.02, 0.06, 0.26], "600 K": [-0.23, -0.11, 0.02, 0.25], "900 K": [-0.41, -0.23, -0.04, 0.22]}, "conductivity_mass_in_electron_masses": {"300 K": [0.77, 0.77, 0.8, 0.99], "600 K": [0.84, 0.84, 0.86, 1.1], "900 K": [0.93, 0.93, 0.95, 1.2]}, "seebeck_mass_in_electron_masses": {"300 K": [1.2, 1.2, 1.2, 1.4], "600 K": [1.3, 1.3, 1.3, 1.3], "900 K": [1.3, 1.3, 1.3, 1.3]}, "highest_power_factor_over_relaxation_time_1e10_W_per_m_K2_s": {"300 K": 7.2, "600 K": 20, "900 K": 31}, "doping_at_that_power_factor_per_cm3": {"300 K": 1e+20, "600 K": 3e+20, "900 K": 4e+20}, "seebeck_coefficient_at_that_power_factor_microvolt_per_K": {"300 K": 126, "600 K": 140, "900 K": 160}, "gap_of_these_bands_eV": 1.51}, "structure": {"cell": {"a": 7.917, "b": 13.709, "c": 7.936, "beta": 109.59}, "sites": [["Mg", "4a", 0, 0.0827, 0], ["Mg", "4a", 0.0044, 0.2496, 0.5006], ["Hg", "4a", 0.0025, 0.4159, 0.9991], ["Te", "4a", 0.3739, 0.0854, 0.1207], ["Te", "4a", 0.3771, 0.253, 0.6286], ["Te", "4a", 0.3832, 0.4161, 0.128]], "relaxed_in": "r²SCAN+rVV10", "starting_structure": "a calculated one from the Alexandria database"}, "ground_state": {"method": "r²SCAN+rVV10", "program": "dft", "energy_above_hull_meV_per_atom": 12, "magnetic_order": "none"}, "notes_on_the_results": {"notes": ["The bands have a gap of 1.51 eV, against a gap of 1.75 eV without spin–orbit coupling.", "Within 0.3 eV of their top, the valence bands have maxima at Γ (one valley) and at Γ (one valley, 0.02 eV lower).", "The undoped values hang on the gap, and the coefficient above all on the assumption that electrons and holes have the same relaxation time. At 900 K they hold only for a perfect crystal, since a real one's defects can outnumber so few carriers. At 900 K the coefficient can be tens of μV/K off, since the sums count no state over 18 kT from the Fermi level. At 300 and 600 K the gap is too wide for the sums to give them."]}, "run_times": {"this_property": ["r²SCAN single point, 2 runs (12 atoms): 13 s (3×3×3 k-mesh) and 30 s (96 k-points) on 4 vCPUs (AMD EPYC).", "r²SCAN single point with band energies (12 atoms, 3×3×3 k-mesh, bands at 80 k-points): 18 s on 16 vCPUs (AMD EPYC).", "r²SCAN single point with band energies, 3 runs (12 atoms, 3×3×3 k-mesh): from 15 s (bands at 8 k-points) to 20 s (bands at 19 k-points) on 4 vCPUs (AMD EPYC), summing to 51 s.", "r²SCAN+SOC single point with band energies, 4 runs (12 atoms, 3×3×3 k-mesh): from 17 s (bands at 5 k-points) to 1.9 min (bands at 162 k-points) on 16 vCPUs (AMD EPYC), summing to 4.2 min.", "BoltzTraP2, band interpolation and Boltzmann transport (12 atoms, 16 bands, 286 irreducible k-points): 15 s on 4 vCPUs (AMD EPYC).", "BoltzTraP2, band interpolation and search for valleys (12 atoms, 16 bands, 286 irreducible k-points): 9 s on 4 vCPUs (AMD EPYC).", "Together these used 80 vCPU-minutes."]}}